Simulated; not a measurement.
{"formula": "CsCeCuS3", "space_group": "Cmcm", "property": "band gap under pressure", "method": {"name": "r²SCAN+rVV10, from cells of slightly less and more volume with the shape and atoms relaxed, at 0 K", "program": "dft", "known_error": "In our tests of r²SCAN on nine mostly stiff crystals without moments, the gap's dE/d ln V was on average 1.0 eV from the measured one and its dE/dP 7 meV per GPa, though a soft crystal's error per GPa can be many times that."}, "notes": ["The remaining notes are on the crystal's structure and ground state.", "r²SCAN leaves the 4f electron of trivalent Ce at the Fermi level, which can make an insulator a metal. A partly filled 4f shell has several states in r²SCAN, and a calculation can end in one that is up to 0.1 eV per atom above the lowest.", "r²SCAN+rVV10 puts Cu's and Ag's filled d levels too high, so such a compound's gap is typically 0.6 to 1.1 eV too narrow, and can close."], "caution": "The crystal's structure or ground state is in some doubt; see the notes after the results.", "values": {"gap_slope_with_pressure_meV_per_GPa": 29.2, "gap_slope_with_log_volume_eV": -1.01, "least_direct_gap_slope_with_log_volume_eV": -1.01, "hydrostatic_bulk_modulus_GPa": 34.6}, "structure": {"cell": {"a": 4.023, "b": 15.088, "c": 10.41}, "sites": [["Cs", "4c", 0, 0.2606, 0.25], ["Ce", "4a", 0, 0, 0], ["Cu", "4c", 0, 0.5351, 0.25], ["S", "4c", 0, 0.9488, 0.25], ["S", "8f", 0, 0.3852, 0.5625]], "relaxed_in": "r²SCAN+rVV10", "starting_structure": "a calculated one from the Materials Project"}, "ground_state": {"method": "r²SCAN+rVV10", "program": "dft", "energy_above_hull_meV_per_atom": 0, "band_gap_eV": 0.85, "magnetic_order": "none"}, "notes_on_the_results": {"notes": ["With 2% less and more volume (steps of 0.02 in ln V), and the shape and atoms relaxed, the pressure changes by +0.73 and −0.66 GPa, which is a bulk modulus of 34.6 GPa. Each 1% of volume changes a by 0.23%, b by 0.59% and c by 0.18%.", "The r²SCAN+rVV10 gap changes by +20 meV when squeezed and by −20 meV when stretched, so dE/d ln V is −1.01 eV and dE/dP is 29.2 meV per GPa.", "The gap stays direct, so the least direct gap has nearly the same slope.", "The remaining notes are on the crystal's structure and ground state.", "Its Ce comes out tetravalent, with no moment, which is doubtful in a compound without N, O, F or Cl: in our tests Ce was trivalent in all 30 such compounds that had a gap and a measured structure, though most of their formulas ask for that. So the real crystal, if it exists, may have moments on Ce, and then a narrower gap or none, whatever the method's usual error."]}, "run_times": {"this_property": ["r²SCAN+rVV10 relaxation in a fixed cell, 6 runs (12 atoms, 120 k-points): from 39 s (2 steps) to 78 s (6 steps) on 16 vCPUs (AMD EPYC), summing to 5.9 min.", "r²SCAN+rVV10 single point with band energies, 3 runs (12 atoms, bands at 54 k-points): from 26 s to 29 s (both of those: 80 k-points) on 16 vCPUs (AMD EPYC), summing to 83 s.", "Together these used 2.0 vCPU-hours."]}}